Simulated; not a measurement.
{"series": "Loss of C2H4 from Ga(C2H4)Z3 as a neutral molecule, in the gas", "what_changes": "the ligand Z, which stays", "about": "These values are gathered from the members' own records, and the series may have further members that aren't given here. A pair of members is compared in the methods that have both. The methods disagree on it if two put it in opposite orders, each by more than any stated margin, and it's otherwise too close to tell if one is within that margin. Signs are counted likewise. A percentage is null where the mean size is within the margin. Agreement between methods doesn't show that they're right.", "quantities": [{"quantity": "the reaction's enthalpy at 298 K, in kJ/mol", "methods_and_checks": ["Single points, in Gaussian bases, on PBE0-D3(BJ) structures, with shared vibrational and spin–orbit terms. CCSD(T) is in a triple-zeta basis, with MP2's correction to quadruple zeta. A member may never have been made. The check that follows covers only the members that are marked as within it. On 25 measured binding enthalpies of neutral ligands (mostly CO on transition metals, and amines and ethers on group 13), ωB97M-V is off by a mean of 13 kJ/mol (12%), and misses the marks that were set beforehand."], "members": [{"member": "GaH3(C2H4) (Z = H)", "note": "It's within the check. In the lowest form found, C2H4 is only loosely held, over 1.3 times the sum of the covalent radii from the centre.", "ωB97M-V": 34.5, "PBE0-D3(BJ)": 39.5, "r²SCAN-D4": 42.8, "ωB97M(2)": 35.3, "CCSD(T)": 34.1}, {"member": "GaMe3(C2H4) (Z = Me)", "note": "It's within the check. In the lowest form found, C2H4 is only loosely held, over 1.3 times the sum of the covalent radii from the centre.", "ωB97M-V": 23.2, "PBE0-D3(BJ)": 23.5, "r²SCAN-D4": 25.2, "ωB97M(2)": 22.5, "CCSD(T)": 22.5}, {"member": "GaEt3(C2H4) (Z = Et)", "note": "It's within the check. In the lowest form found, C2H4 is only loosely held, over 1.3 times the sum of the covalent radii from the centre.", "ωB97M-V": 27.1, "PBE0-D3(BJ)": 26.8, "r²SCAN-D4": 27.5, "ωB97M(2)": 25.7, "CCSD(T)": 25.8}, {"member": "GaF3(C2H4) (Z = F)", "note": "It's within the check.", "ωB97M-V": 67.9, "PBE0-D3(BJ)": 67.6, "r²SCAN-D4": 73.1, "ωB97M(2)": 66.8, "CCSD(T)": 65.8}, {"member": "GaCl3(C2H4) (Z = Cl)", "note": "It's within the check.", "ωB97M-V": 44.7, "PBE0-D3(BJ)": 46.4, "r²SCAN-D4": 46.1, "ωB97M(2)": 43.7, "CCSD(T)": 41.0}, {"member": "GaBr3(C2H4) (Z = Br)", "note": "It's within the check. In the lowest form found, C2H4 is only loosely held, over 1.3 times the sum of the covalent radii from the centre.", "ωB97M-V": 38.2, "PBE0-D3(BJ)": 40.4, "r²SCAN-D4": 38.2, "ωB97M(2)": 37.5, "CCSD(T)": 36.1}], "agreement": {"margin": 4.0, "all methods": {"on_each_member's_sign": {"agree": 6, "disagree": 0}, "on_each_pair's_order": {"agree": 12, "disagree": 0, "too_close_to_tell": 3}}, "PBE0-D3(BJ) against ωB97M-V": {"on_each_member's_sign": {"agree": 6, "disagree": 0}, "on_each_pair's_order": {"agree": 13, "disagree": 0, "too_close_to_tell": 2}, "mean_difference": 1.43, "mean_absolute_difference_as_percent_of_the_mean_size": 4.2, "mean_absolute_difference_in_changes_between_members_as_percent_of_their_mean_size": 12.6}, "r²SCAN-D4 against ωB97M-V": {"on_each_member's_sign": {"agree": 6, "disagree": 0}, "on_each_pair's_order": {"agree": 12, "disagree": 0, "too_close_to_tell": 3}, "mean_difference": 2.88, "mean_absolute_difference_as_percent_of_the_mean_size": 7.3, "mean_absolute_difference_in_changes_between_members_as_percent_of_their_mean_size": 20.2}, "ωB97M(2) against ωB97M-V": {"on_each_member's_sign": {"agree": 6, "disagree": 0}, "on_each_pair's_order": {"agree": 13, "disagree": 0, "too_close_to_tell": 2}, "mean_difference": -0.683, "mean_absolute_difference_as_percent_of_the_mean_size": 2.4, "mean_absolute_difference_in_changes_between_members_as_percent_of_their_mean_size": 4.5}, "CCSD(T) against ωB97M-V": {"on_each_member's_sign": {"agree": 6, "disagree": 0}, "on_each_pair's_order": {"agree": 13, "disagree": 0, "too_close_to_tell": 2}, "mean_difference": -1.72, "mean_absolute_difference_as_percent_of_the_mean_size": 4.4, "mean_absolute_difference_in_changes_between_members_as_percent_of_their_mean_size": 7.7}}}]}